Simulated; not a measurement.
{"material": "amorphous Si₅₃Al₂₅Zr₂₂ oxynitride with 47% N", "family": "silicate glasses and oxynitrides", "design": {"base": "Si", "second": "Al", "second_percent": 25, "third": "Zr", "third_percent": 22, "fourth": null, "fourth_percent": 0, "nitrogen": 47}, "nominal_atomic_percent": {"Al": 9.93, "N": 28.34, "O": 31.95, "Si": 21.05, "Zr": 8.74}, "method": "One cell of this glass, which learned potentials quenched from the melt and DFT then relaxed. One cell's values scatter about the glass's. Springs kept the hot anions from pairing. So fast a quench leaves more disorder than a real glass has, and the composition may really crystallise or unmix. VASP then calculated the cells in r²SCAN+rVV10 at one k-point, without spin. A cell counts as relaxed if no force is over 0.15 eV/Å. A learned potential proposes how the ions follow a strain or a field, and directions in which it slides are pinned. That can leave one cell's modulus a fifth too high. The moduli are Voigt's averages, an upper bound. Neighbours are counted within 1.32 times the cation's usual distance to its three nearest anions, and their means are over the cations. The mean bond length averages each kind of bond's median. The formation energy is from the elements' crystals and molecules, whose runs had their own cutoff and k-meshes, with no correction. The electrons' responses are plain r²SCAN's. The spectrum is of independent electrons on a finer mesh, with the empty bands raised by HSE06's shift. Tauc's line is fitted where α is 30,000 to 200,000 per cm, and no gap is given where it ends well below the cells' lowest transitions. The index is at 633 nm, from ε∞ in a finite field, with that spectrum's dispersion.", "check_against_measurements": {"summary": "Against measurements on dense films and bulk glasses of oxides and oxynitrides, this method's mean error, and its root-mean-square error in a change, were: density 1% low and 5% (45 cases); Young's modulus 18% low and 21% (29 cases); index 1% high and 3% (34 cases); dielectric constant κ 3% low and 37% (76 cases); Tauc gap 13% low and 23% (31 cases, and 1 with no value). Over amorphous materials of all sorts, they were 1% high and 2% for 50 bond lengths, and 1% high and 13% for 53 coordination numbers. No formation energy or thermal conductivity was compared.", "properties": {"density": {"bar": "met", "least_change_taken_as_resolved": "12%"}, "Young's modulus": {"bar": "missed, with an error in a change of 21% (23% among films), against a bar of 11% and 64% for predicting no change", "least_change_taken_as_resolved": "26%"}, "refractive index": {"bar": "missed, with an error in a change of 4.1% among films, against a bar of 3.5% and 19% for predicting no change", "least_change_taken_as_resolved": "7%"}, "dielectric constant κ": {"bar": "missed, with an error in a change of 37% (45% among films), against a bar of 15% and 90% for predicting no change", "least_change_taken_as_resolved": "45%"}, "Tauc gap": {"bar": "missed, with an error in a change of 23%, against a bar of 9% and 39% for predicting no change", "least_change_taken_as_resolved": "26%"}, "mean bond length": {"bar": "missed, with an error in a change of 2.7% among films, against a bar of 2% and 22% for predicting no change", "least_change_taken_as_resolved": "4%"}, "mean coordination number": {"bar": "missed, with an error in a change of 13% (15% among films), against a bar of 10% and 69% for predicting no change", "least_change_taken_as_resolved": "17%"}}}, "atoms_in_the_cell": {"Al": 10, "N": 28, "O": 31, "Si": 21, "Zr": 8}, "density_g_per_cm3": 3.246, "youngs_modulus_gpa": 128.295, "mean_coordination": 4.359, "mean_bond_length_angstrom": 1.844, "formation_energy_ev_per_atom": -2.172, "static_dielectric_constant": 8.762, "refractive_index": 1.901, "tauc_gap_ev": 4.135, "bulk_modulus_gpa": 96.778, "shear_modulus_gpa": 50.152, "electronic_dielectric_constant": 3.502, "hse06_gap_between_levels_at_gamma_ev": 3.902, "failures": [], "structure_from_the_learned_potential": {"cubic_cell_side_angstrom": 10.841, "positions_angstrom": {"Al": [[0.464, 6.394, 1.244], [5.298, 2.739, 8.563], [5.656, 6.191, 9.351], [1.083, 8.727, 9.974], [9.337, 3.784, 8.23], [6.756, 10.679, 9.648], [6.843, 5.149, 3.832], [3.587, 7.918, 8.527], [2.562, 4.015, 1.516], [3.134, 7.673, 0.53]], "N": [[3.265, 4.336, 3.151], [0.695, 5.843, 6.727], [3.858, 6.454, 10.014], [3.738, 1.908, 8.726], [9.75, 5.437, 8.953], [3.015, 0.888, 0.488], [10.461, 6.501, 2.924], [8.101, 0.353, 10.812], [6.148, 5.307, 5.523], [6.761, 1.633, 8.948], [3.463, 0.83, 6.058], [9.213, 2.923, 9.832], [2.926, 9.064, 10.023], [9.673, 5.263, 0.83], [2.145, 10.524, 3.685], [7.178, 8.07, 6.197], [3.598, 3.652, 10.839], [5.647, 5.477, 2.44], [1.548, 5.161, 0.352], [5.813, 10.381, 7.101], [7.709, 9.401, 8.736], [0.913, 0.948, 6.148], [3.977, 9.301, 1.641], [8.486, 4.3, 3.514], [10.654, 3.143, 7.123], [7.084, 5.809, 10.578], [2.668, 3.929, 6.056], [5.487, 7.687, 8.185]], "O": [[2.132, 2.132, 4.011], [4.047, 6.757, 4.321], [1.072, 7.326, 8.898], [7.966, 3.767, 7.09], [8.674, 1.683, 2.549], [6.877, 9.968, 2.186], [1.377, 2.428, 9.676], [0.826, 4.381, 4.144], [8.907, 6.009, 5.814], [5.389, 10.197, 10.708], [3.401, 6.544, 7.083], [3.224, 6.813, 2.061], [3.288, 9.249, 7.415], [10.496, 9.596, 9.469], [10.806, 0.413, 1.302], [2.386, 4.635, 8.529], [5.997, 7.807, 0.943], [9.121, 7.601, 10.296], [5.737, 4.642, 8.321], [1.236, 7.897, 0.719], [7.243, 2.062, 4.743], [8.959, 0.893, 6.762], [5.646, 2.815, 6.772], [7.841, 6.528, 2.41], [9.74, 8.319, 5.069], [1.161, 2.895, 1.635], [4.404, 9.116, 5.165], [1.285, 8.06, 3.998], [9.599, 7.786, 7.664], [9.873, 9.163, 2.694], [9.833, 2.425, 4.792]], "Si": [[8.805, 5.966, 10.324], [2.978, 2.179, 10.189], [9.196, 8.738, 9.105], [8.113, 1.761, 9.981], [10.28, 1.709, 6.255], [6.592, 6.347, 1.313], [4.175, 10.206, 6.482], [6.597, 8.888, 7.573], [8.485, 2.579, 3.844], [2.157, 0.734, 5.003], [2.302, 5.32, 6.999], [9.172, 5.537, 2.464], [4.081, 5.786, 3.002], [2.877, 5.044, 10.061], [10.785, 6.52, 8.065], [5.693, 9.336, 1.373], [6.44, 4.27, 6.803], [10.542, 8.054, 3.662], [3.668, 10.222, 0.169], [8.769, 7.574, 6.095], [2.291, 3.74, 4.397]], "Zr": [[0.081, 3.51, 0.025], [7.01, 1.237, 6.602], [8.892, 10.689, 1.825], [5.18, 7.12, 5.994], [10.298, 4.582, 5.498], [3.073, 8.692, 3.597], [1.605, 0.908, 2.11], [2.161, 2.28, 7.376]]}}, "structure_relaxed_by_dft": {"cubic_cell_side_angstrom": 10.822, "positions_angstrom": {"Al": [[0.453, 6.385, 1.226], [5.294, 2.741, 8.53], [5.633, 6.179, 9.338], [1.08, 8.735, 9.949], [9.328, 3.783, 8.224], [6.731, 10.667, 9.605], [6.858, 5.179, 3.798], [3.558, 7.892, 8.506], [2.556, 4.014, 1.508], [3.128, 7.676, 0.53]], "N": [[3.25, 4.313, 3.151], [0.674, 5.828, 6.711], [3.836, 6.457, 9.992], [3.743, 1.889, 8.706], [9.718, 5.445, 8.923], [3.026, 0.899, 0.495], [10.449, 6.497, 2.914], [8.096, 0.342, 10.771], [6.137, 5.299, 5.49], [6.755, 1.638, 8.919], [3.458, 0.827, 6.052], [9.193, 2.931, 9.831], [2.919, 9.066, 9.998], [9.65, 5.25, 0.826], [2.146, 10.489, 3.678], [7.156, 8.062, 6.182], [3.596, 3.662, 10.82], [5.627, 5.456, 2.424], [1.521, 5.14, 0.337], [5.775, 10.344, 7.128], [7.693, 9.384, 8.717], [0.897, 0.912, 6.155], [3.971, 9.297, 1.636], [8.488, 4.274, 3.517], [10.645, 3.116, 7.142], [7.07, 5.814, 10.564], [2.654, 3.916, 6.043], [5.466, 7.663, 8.174]], "O": [[2.103, 2.105, 4.019], [4.052, 6.735, 4.31], [1.066, 7.332, 8.871], [7.978, 3.788, 7.063], [8.706, 1.675, 2.545], [6.876, 9.987, 2.209], [1.387, 2.421, 9.666], [0.797, 4.36, 4.137], [8.902, 6.021, 5.768], [5.391, 10.184, 10.69], [3.38, 6.527, 7.07], [3.219, 6.792, 2.047], [3.241, 9.22, 7.403], [10.478, 9.609, 9.444], [10.8, 0.456, 1.246], [2.382, 4.617, 8.505], [6.017, 7.816, 0.98], [9.125, 7.598, 10.278], [5.731, 4.632, 8.299], [1.236, 7.883, 0.706], [7.224, 2.034, 4.72], [8.915, 0.881, 6.778], [5.651, 2.809, 6.742], [7.812, 6.479, 2.463], [9.715, 8.349, 5.045], [1.176, 2.888, 1.66], [4.395, 9.092, 5.165], [1.299, 8.027, 4.038], [9.575, 7.786, 7.637], [9.911, 9.148, 2.655], [9.801, 2.407, 4.823]], "Si": [[8.79, 5.96, 10.305], [3.0, 2.182, 10.172], [9.18, 8.74, 9.085], [8.111, 1.747, 9.943], [10.252, 1.685, 6.281], [6.576, 6.335, 1.318], [4.148, 10.18, 6.488], [6.576, 8.86, 7.571], [8.478, 2.564, 3.843], [2.143, 0.705, 5.01], [2.279, 5.304, 6.979], [9.176, 5.515, 2.47], [4.07, 5.76, 2.998], [2.86, 5.042, 10.037], [10.755, 6.523, 8.042], [5.689, 9.342, 1.397], [6.444, 4.267, 6.77], [10.541, 8.04, 3.659], [3.673, 10.215, 0.155], [8.747, 7.585, 6.065], [2.267, 3.719, 4.388]], "Zr": [[0.078, 3.464, 0.055], [6.966, 1.201, 6.573], [8.906, 10.671, 1.796], [5.167, 7.088, 5.992], [10.257, 4.557, 5.491], [3.075, 8.657, 3.6], [1.628, 0.911, 2.117], [2.145, 2.276, 7.373]]}}, "run_times": ["melt and quench on the learned potential PET-MAD-S 1.6 (with VASP's single points, to correct its pressure), 6 runs (98 to 103 atoms): 2,634 to 2,880 s each on 4 vCPUs (Intel Xeon).", "r²SCAN+rVV10 relaxation in VASP, 6 runs (98 to 103 atoms): 170 to 1,460 s each on 16 vCPUs (AMD EPYC, Intel Xeon).", "r²SCAN response to a field in VASP, 4 runs (98 to 101 atoms): 1,218 to 1,681 s each on 16 vCPUs (AMD EPYC, Intel Xeon).", "r²SCAN+rVV10 force constants in VASP, 4 runs (98 to 101 atoms): 388 to 632 s each on 16 vCPUs (AMD EPYC, Intel Xeon).", "r²SCAN+rVV10 elastic constants in VASP, 5 runs (98 to 103 atoms): 496 to 1,108 s each on 16 vCPUs (AMD EPYC, Intel Xeon).", "HSE06 levels in VASP, 4 runs (98 to 101 atoms): 108 to 175 s each on 16 vCPUs (AMD EPYC, Intel Xeon).", "r²SCAN optical spectrum in VASP, 4 runs (98 to 101 atoms): 463 to 663 s each on 16 vCPUs (AMD EPYC, Intel Xeon).", "r²SCAN+rVV10 elastic constants in VASP, with no result: 715 s on 16 vCPUs (Intel Xeon)."]}